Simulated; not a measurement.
{"material": "amorphous Y₀.₆Hf₀.₄O₁.₇ on monolayer MoS₂", "family": "amorphous insulators on monolayer channels", "design": {"channel": "MoS2", "host": "Y", "guest": "Hf", "share": 0.4, "nitrogen": 0}, "what": "one cell of amorphous Y₀.₆Hf₀.₄O₁.₇", "formula": "Hf15Y22O63", "method": "Quenched from the melt with the learned potential PET-MAD, which also gave the vibrations, and relaxed with its cell in r²SCAN (our DFT code). The gap with vibrations is from one snapshot, so its difference from the gap at rest is noisy. A gap is at Γ. It passes over one filled level for every 20 anions, and up to as many empty ones that are spread over fewer than ten atoms. The optical permittivity is from r²SCAN in VASP.", "check_against_measurements": {"summary": "This method failed its check, against 20 barriers for holes by photoemission on MoS₂ and WS₂ of one or more layers. A change of insulator was 1.31 eV off (root mean square), where 0.5 was allowed and predicting no change gives 1.28. The values were 1.0 eV off, and the worst, one each of TiO₂ and ZnO, 2.5 eV. Three changes of channel on silica were 0.95 eV off, against 0.57. Six conduction edges by internal photoemission were from 0.4 eV too low to 1.4 eV too high. These figures are from before hydrogen was tethered to the anions in the melt. The channel's gap, which the barrier for electrons subtracts, is unchecked, as are the density, the permittivity and the bonds.", "properties": {}}, "caveats": ["By our own rule, a cell is partly crystallised if its cations' strongest Bragg peak is over half a perfect crystal's. Glassy ones have 0.15 to 0.4 of it, and some lie between.", "The hybrid's gaps of these glasses can miss those of real films by about 2 eV either way. Silica's is 9.9 eV against a measured 8.9 (Afanas'ev and Stesmans, 2000)."], "quench_ps": 13.8, "partly_crystallised": false, "density_g_cm3": 6.484, "optical_permittivity_zz": 3.79, "gap_ev": {"r2scan": 4.409, "hse06": 5.431, "dielectric_dependent_pbe0": 6.301, "dielectric_dependent_pbe0_with_vibrations": 6.127}, "cations": {"Hf": {"anions_around": 6.2, "median_bond_angstrom": 2.102}, "Y": {"anions_around": 6.409, "median_bond_angstrom": 2.302}}, "largest_force_left_ev_angstrom": 0.022, "structure_from_learned_potential": {"lattice_angstrom": [[11.282, 0.0, 0.0], [0.0, 11.282, 0.0], [0.0, 0.0, 11.282]], "sites_fractional": [["Y", 0.5834, 0.2904, 0.381], ["Y", 0.9934, 0.5905, 0.0734], ["O", 0.4459, 0.5583, 0.1989], ["Hf", 0.815, 0.3568, 0.1773], ["Hf", 0.6649, 0.1062, 0.1482], ["O", 0.2098, 0.9924, 0.5775], ["Y", 0.9815, 0.0934, 0.1369], ["Hf", 0.3052, 0.1783, 0.247], ["O", 0.8489, 0.8734, 0.803], ["O", 0.3195, 0.9905, 0.894], ["Y", 0.1248, 0.9511, 0.41], ["O", 0.9512, 0.256, 0.2493], ["O", 0.217, 0.5277, 0.3324], ["Hf", 0.3566, 0.4368, 0.4215], ["O", 0.0448, 0.2355, 0.0105], ["O", 0.2433, 0.3143, 0.1314], ["O", 0.4268, 0.3019, 0.5233], ["Y", 0.3414, 0.6939, 0.2849], ["O", 0.0117, 0.1536, 0.5581], ["O", 0.866, 0.4494, 0.0268], ["Hf", 0.7431, 0.0247, 0.902], ["Y", 0.9646, 0.0138, 0.6746], ["O", 0.6441, 0.6501, 0.8297], ["O", 0.9665, 0.377, 0.4575], ["O", 0.748, 0.5249, 0.5636], ["O", 0.1671, 0.6911, 0.6728], ["O", 0.2231, 0.2635, 0.3881], ["O", 0.8052, 0.9981, 0.0711], ["Y", 0.6867, 0.5152, 0.9613], ["O", 0.7256, 0.2056, 0.2806], ["Y", 0.0932, 0.3196, 0.6086], ["O", 0.6042, 0.1115, 0.976], ["Hf", 0.3369, 0.1244, 0.5381], ["O", 0.8978, 0.7538, 0.0624], ["Hf", 0.6642, 0.8121, 0.7607], ["Y", 0.8756, 0.1862, 0.4279], ["Y", 0.7269, 0.8173, 0.1142], ["Y", 0.0958, 0.3793, 0.2917], ["O", 0.7375, 0.4372, 0.3232], ["Hf", 0.862, 0.5302, 0.4239], ["O", 0.7881, 0.0342, 0.5351], ["O", 0.1369, 0.7444, 0.0051], ["Y", 0.4346, 0.4009, 0.0922], ["Y", 0.375, 0.3625, 0.7102], ["Hf", 0.1838, 0.6289, 0.5076], ["Y", 0.9549, 0.7252, 0.6655], ["O", 0.9492, 0.5044, 0.2438], ["O", 0.8561, 0.1241, 0.8055], ["O", 0.5531, 0.2604, 0.7321], ["O", 0.6296, 0.9924, 0.7641], ["O", 0.495, 0.5065, 0.9403], ["O", 0.3578, 0.859, 0.19], ["O", 0.3287, 0.7382, 0.861], ["O", 0.9454, 0.0051, 0.3268], ["O", 0.7597, 0.4045, 0.8053], ["O", 0.1809, 0.0682, 0.1799], ["O", 0.7988, 0.2185, 0.0591], ["Y", 0.6223, 0.1068, 0.6099], ["Hf", 0.1768, 0.3298, 0.9517], ["O", 0.6655, 0.9529, 0.2497], ["O", 0.6625, 0.8608, 0.9423], ["Y", 0.2849, 0.8928, 0.7284], ["O", 0.0502, 0.9695, 0.0077], ["O", 0.1887, 0.7704, 0.3953], ["O", 0.0683, 0.3471, 0.8016], ["O", 0.3661, 0.6232, 0.4801], ["Y", 0.5715, 0.6532, 0.5291], ["O", 0.1514, 0.5027, 0.9887], ["O", 0.5007, 0.7639, 0.6877], ["O", 0.5193, 0.097, 0.4505], ["O", 0.4242, 0.043, 0.6686], ["O", 0.5176, 0.5074, 0.6722], ["O", 0.3035, 0.5191, 0.7967], ["O", 0.4801, 0.1147, 0.194], ["O", 0.7399, 0.7761, 0.6008], ["O", 0.5317, 0.7383, 0.3455], ["O", 0.9985, 0.6152, 0.5092], ["O", 0.4196, 0.3285, 0.2813], ["Hf", 0.6162, 0.5736, 0.2643], ["Y", 0.8157, 0.8782, 0.4296], ["O", 0.7625, 0.6742, 0.3569], ["O", 0.9953, 0.6548, 0.8475], ["O", 0.9765, 0.8699, 0.5373], ["O", 0.2303, 0.4531, 0.5595], ["Hf", 0.6649, 0.3971, 0.6629], ["O", 0.6777, 0.6356, 0.1133], ["Y", 0.2373, 0.9194, 0.0502], ["Hf", 0.9875, 0.8329, 0.9263], ["Y", 0.4531, 0.1187, 0.8532], ["Hf", 0.4582, 0.6209, 0.8094], ["O", 0.083, 0.8825, 0.7759], ["O", 0.5372, 0.4862, 0.4163], ["O", 0.3088, 0.0419, 0.3742], ["O", 0.3454, 0.2814, 0.9045], ["Hf", 0.1804, 0.6349, 0.8561], ["O", 0.6308, 0.3991, 0.1286], ["O", 0.71, 0.2735, 0.5388], ["Y", 0.8984, 0.2942, 0.8924], ["Y", 0.4803, 0.9503, 0.3135], ["O", 0.2512, 0.2232, 0.6612]]}, "structure_after_r2scan": {"lattice_angstrom": [[11.055, -0.016, 0.173], [-0.016, 11.539, 0.136], [0.173, 0.136, 11.328]], "sites_fractional": [["Y", 0.5829, 0.2894, 0.38], ["Y", 0.9777, 0.5963, 0.0729], ["O", 0.4578, 0.5753, 0.201], ["Hf", 0.8216, 0.3475, 0.1757], ["Hf", 0.6628, 0.1064, 0.1374], ["O", 0.2059, 0.9927, 0.5885], ["Y", 0.9873, 0.091, 0.1326], ["Hf", 0.3041, 0.1827, 0.2448], ["O", 0.8651, 0.8794, 0.7997], ["O", 0.3358, 0.9806, 0.8951], ["Y", 0.1262, 0.9464, 0.4165], ["O", 0.9577, 0.2523, 0.2481], ["O", 0.2173, 0.5293, 0.3367], ["Hf", 0.356, 0.4382, 0.4246], ["O", 0.0449, 0.2362, 0.0086], ["O", 0.2397, 0.3231, 0.1343], ["O", 0.4238, 0.3059, 0.5256], ["Y", 0.3517, 0.7045, 0.3009], ["O", 0.0055, 0.1491, 0.5558], ["O", 0.8687, 0.4422, 0.0235], ["Hf", 0.7509, 0.0163, 0.8887], ["Y", 0.0109, 0.0115, 0.6885], ["O", 0.6468, 0.6481, 0.8243], ["O", 0.9669, 0.3789, 0.4564], ["O", 0.7453, 0.5166, 0.5634], ["O", 0.1492, 0.6664, 0.6753], ["O", 0.2218, 0.2659, 0.3907], ["O", 0.8077, 0.9981, 0.0583], ["Y", 0.692, 0.5145, 0.9555], ["O", 0.7217, 0.2005, 0.2731], ["Y", 0.0808, 0.3159, 0.6077], ["O", 0.6106, 0.1076, 0.964], ["Hf", 0.3282, 0.1309, 0.5369], ["O", 0.9063, 0.7717, 0.0813], ["Hf", 0.6625, 0.8095, 0.7546], ["Y", 0.8733, 0.1759, 0.4234], ["Y", 0.7217, 0.8187, 0.1095], ["Y", 0.0989, 0.3827, 0.2893], ["O", 0.7442, 0.4204, 0.3251], ["Hf", 0.8616, 0.5236, 0.4253], ["O", 0.7584, 0.0305, 0.4995], ["O", 0.1394, 0.7467, 0.0072], ["Y", 0.4237, 0.4209, 0.1022], ["Y", 0.3605, 0.3634, 0.7092], ["Hf", 0.1756, 0.62, 0.5092], ["Y", 0.9524, 0.7287, 0.6725], ["O", 0.948, 0.5011, 0.2416], ["O", 0.8736, 0.1206, 0.8039], ["O", 0.5439, 0.2598, 0.7309], ["O", 0.6366, 0.987, 0.7534], ["O", 0.4957, 0.508, 0.9432], ["O", 0.3584, 0.8641, 0.1986], ["O", 0.3312, 0.7312, 0.855], ["O", 0.9524, 0.0003, 0.3261], ["O", 0.7543, 0.3964, 0.8045], ["O", 0.1889, 0.0742, 0.1696], ["O", 0.799, 0.2188, 0.0586], ["Y", 0.6142, 0.107, 0.6057], ["Hf", 0.1716, 0.3409, 0.9524], ["O", 0.6565, 0.9549, 0.2337], ["O", 0.6689, 0.8539, 0.934], ["Y", 0.3102, 0.8906, 0.7312], ["O", 0.0612, 0.9756, 0.9997], ["O", 0.1913, 0.7695, 0.4089], ["O", 0.0681, 0.3537, 0.8017], ["O", 0.3647, 0.6135, 0.4869], ["Y", 0.5746, 0.6513, 0.5197], ["O", 0.1427, 0.5092, 0.9944], ["O", 0.5005, 0.7644, 0.6858], ["O", 0.5064, 0.1098, 0.4481], ["O", 0.4216, 0.0527, 0.6689], ["O", 0.5143, 0.5028, 0.6725], ["O", 0.2984, 0.5158, 0.8056], ["O", 0.4758, 0.1253, 0.1872], ["O", 0.7508, 0.7695, 0.6019], ["O", 0.5121, 0.7809, 0.385], ["O", 0.9863, 0.6251, 0.5026], ["O", 0.4191, 0.3359, 0.281], ["Hf", 0.6322, 0.5504, 0.2518], ["Y", 0.8199, 0.8772, 0.4343], ["O", 0.7393, 0.6552, 0.3587], ["O", 0.9821, 0.6602, 0.8628], ["O", 0.9777, 0.8815, 0.5501], ["O", 0.2222, 0.448, 0.5634], ["Hf", 0.6601, 0.39, 0.663], ["O", 0.7063, 0.6308, 0.1075], ["Y", 0.2449, 0.9184, 0.053], ["Hf", 0.9936, 0.8365, 0.9343], ["Y", 0.4508, 0.1269, 0.8562], ["Hf", 0.4588, 0.6134, 0.8064], ["O", 0.1085, 0.8636, 0.7837], ["O", 0.539, 0.4876, 0.4092], ["O", 0.2978, 0.0494, 0.3758], ["O", 0.3355, 0.2806, 0.9006], ["Hf", 0.1752, 0.638, 0.8581], ["O", 0.6307, 0.4085, 0.133], ["O", 0.7096, 0.2699, 0.539], ["Y", 0.8959, 0.2892, 0.8907], ["Y", 0.4772, 0.9588, 0.3211], ["O", 0.2384, 0.2209, 0.6617]]}, "run_times": ["r²SCAN and HSE06 on the channel in our DFT code, 2 runs (3 to 12 atoms): 8 to 30 s each on 16 vCPUs (AMD EPYC, Intel Xeon).", "melt, quench and vibrations of the glass with PET-MAD, 6 runs (100 atoms): 817 to 2,435 s each on 4 vCPUs (AMD EPYC, Intel Xeon).", "r²SCAN relaxation of the glass in our DFT code, 6 runs (100 atoms): 162 to 617 s each on 16 vCPUs (AMD EPYC, Intel Xeon).", "levels of the glass in our DFT code, once with HSE06 and twice with dielectric-dependent PBE0, 6 runs (100 atoms): 438 to 1,400 s each on 16 vCPUs (AMD EPYC, Intel Xeon).", "melt and quench of the film with PET-MAD, 16 runs (120 atoms): 1,309 to 3,450 s each on 4 vCPUs (AMD EPYC).", "relaxation of the sheet on the film with PET-MAD and D3, 16 runs (156 atoms): 370 to 601 s each on 4 vCPUs (AMD EPYC).", "r²SCAN+rVV10 relaxation of the stack in our DFT code, 16 runs (156 atoms): 68 to 135 s each on 16 vCPUs (AMD EPYC, Intel Xeon)."]}